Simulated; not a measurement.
{"formula": "LaPt", "space_group": "Cmcm", "property": "relaxed structure and formation energy", "method": {"name": "r²SCAN", "program": "our DFT code", "known_error": "On alloys and other crystals with few anions or none in our tests, it missed measured formation enthalpies by 0.05 eV per atom and volumes by 1.5% on average."}, "notes": ["A learned potential took the relaxation's first steps, and DFT finished it. No distortion of lower symmetry was looked for, except any that an order of spins or orbitals brings, so the crystal may be unstable against one.", "The values with spin–orbit coupling rest on a further run, with no atom moved. All the others leave it out. In our tests on six compounds, our DFT code and VASP differed by 0.01 eV per atom on average in the coupling's effect on the formation energy.", "The hull is built from a list of measured and predicted phases of these elements, in the same method. Most of those were relaxed by a learned potential and then loosely by DFT, which in a few left the potential's cell as it was.", "In our tests the cohesive energies of 22 transition metals missed by 0.4 eV per atom on average, and a compound carries its elements' errors in proportion.", "The states at the Fermi level are averaged over about 0.1 eV.", "The formation energy is relative to double hcp La and fcc Pt."], "caution": "Some of these results are doubtful; see the notes after them.", "structure": {"cell": {"a": 3.988, "b": 11.177, "c": 4.541}, "sites": [["La", "4c", 0, 0.1352, 0.25], ["Pt", "4c", 0, 0.4081, 0.25]], "relaxed_in": "r²SCAN", "before_relaxation": {"source": "a calculated one from the Materials Project", "space_group": "Cmcm", "cell": {"a": 3.985, "b": 11.166, "c": 4.546}, "sites": [["La", "4c", 0, 0.1356, 0.25], ["Pt", "4c", 0, 0.4088, 0.25]]}}, "values": {"formation_energy_eV_per_atom": -1.274, "energy_above_hull_meV_per_atom": 0, "cohesive_energy_eV_per_atom": 6.08, "band_gap_eV": 0.0, "states_at_fermi_level_per_eV_per_atom": 0.74, "unenhanced_sommerfeld_coefficient_mJ_per_K2_per_mol_of_atoms": 1.75, "density_g_per_cm3": 10.96, "volume_Å3_per_atom": 25.3, "magnetic_order": "none", "formation_energy_with_spin_orbit_eV_per_atom": -1.235, "band_gap_with_spin_orbit_eV": 0.0, "states_at_fermi_level_with_spin_orbit_per_eV_per_atom": 0.71, "dimensions_of_bonding": 3, "is_polar": false, "nearest_neighbours_Å": {"La–Pt": 3.05}, "neighbours": {"La": "7 Pt (1 at 3.05, 4 at 3.06 and 2 at 3.23 Å) and 8 La (2 at 3.78, 4 at 3.96 and 2 at 3.99 Å)", "Pt": "7 La (1 at 3.05, 4 at 3.06 and 2 at 3.23 Å) and 2 Pt at 3.06 Å"}, "lowest_mixture_of_other_formulas": [{"formula": "La6Pt5", "space_group": "C2/m", "share_of_atoms": 0.5, "formation_energy_eV_per_atom": -1.161, "structure_is_from": "Alexandria"}, {"formula": "La5Pt6", "space_group": "Cmmm", "share_of_atoms": 0.5, "formation_energy_eV_per_atom": -1.231, "structure_is_from": "Alexandria"}], "energy_above_that_mixture_meV_per_atom": -78}, "measured": ["Measured: Sommerfeld coefficient 3 mJ/(K²·mol of atoms).", "Measured: band gap 0 eV (a metal, no gap).", "Measured: formation enthalpy -199 kJ/mol (298 K, high temperature calorimetry)."], "notes_on_the_results": {"notes": ["Another structure of this formula, one built by analogy with a form of PrPt, in space group Pnma, lies 4 meV per atom above the crystal, which counts as a tie, and has nearly the same volume.", "The relaxed crystal is itself among the listed phases, one from the Materials Project, and the Materials Project or the COD lists a sample in its space group.", "No lower state came from starting with parallel or opposed spins."]}, "run_times": {"relaxation_and_ground_state": ["Our DFT code, r²SCAN single point, 9 runs: from 3 s (4 atoms, 320 k-points, light settings) to 1.8 min (8 atoms, 160 k-points, spin-polarised, light settings) on 4 vCPUs, summing to 4.3 min.", "Our DFT code, r²SCAN single point, 2 runs (8 atoms, 192 k-points, spin-polarised, light settings): 16 to 26 s each on 16 vCPUs (AMD EPYC).", "Our DFT code, r²SCAN relaxation (4 atoms, 420 k-points, 7 steps): 51 s on 4 vCPUs (Intel Xeon).", "Our DFT code, r²SCAN relaxation (4 atoms, 2,112 k-points, 7 steps): 82 s on 16 vCPUs (AMD EPYC).", "Our DFT code, r²SCAN single point with band energies (4 atoms, 480 k-points, bands at 358 k-points): 12 s on 4 vCPUs (AMD EPYC).", "Our DFT code, r²SCAN single point with density of states (4 atoms, 1,755 k-points): 17 s on 16 vCPUs (AMD EPYC).", "Our DFT code, r²SCAN+SOC single point with density of states (4 atoms, 1,755 k-points): 46 s on 16 vCPUs (AMD EPYC).", "Together these used 71 vCPU-minutes."]}}